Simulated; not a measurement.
{"material": "amorphous Hf₀.₉Sm₀.₁O₁.₉₅ on 4H-SiC", "family": "amorphous insulators on GaN and silicon carbide", "design": {"channel": "4H-SiC", "host": "Hf", "guest": "Sm", "share": 0.1, "nitrogen": 0}, "what": "one periodic stack of amorphous Hf₀.₉Sm₀.₁O₁.₉₅ and 4H-SiC(0001), with two interfaces", "formula": "Hf32Sm4C120H24O82Si120", "method": "Quenched from the melt with the learned potential PET-MAD, and partly relaxed in r²SCAN (our DFT code) with the channel's inner planes held. The barriers use this stack's line-up, HSE06 edges for the channel, and dielectric-dependent PBE0 edges for the vibrating glass. The channel is two mirrored halves, whose backs are capped with hydrogen and face each other across a gap.", "check_against_measurements": {"summary": "Barriers for holes were compared with 18 photoemission values from three groups, mostly of simple oxides on GaN. A change of insulator within one group's values was 0.63 eV off, against 1.03 eV for predicting no change, but among the metal oxides alone it was hardly better than predicting no change. Barriers for electrons failed the same check (1.6 eV off, no better than no change), and oxynitrides, the interface's own dipole and the other properties are unchecked.", "properties": {"barrier for holes": {"bar": "missed, with an error in a change of 0.63 eV, where 0.5 was allowed and predicting no change gives 1.03", "least_change_taken_as_resolved": "0.65 eV"}}, "failed": {"barrier for electrons": "an error in a change of 1.63 eV, against a bar of 0.50 and 1.60 for predicting no change"}}, "known_limit": "Against 12 measured cases on GaN and SiC, ten of this method's conduction edges were within about 0.8 eV, as often high as low. MgO's was about 3 eV too low, and that of an oxide of Al and Ti 1.5 eV too high. So a change in the barrier for electrons between insulators was no better than predicting none. Where our DFT code holds a lanthanide's 4f shell in the core, it uses pslibrary's PAW files with an added f projector. That projector was set by agreement with VASP, so a repeat in VASP isn't wholly independent.", "caveats": ["The learned potential treated Sm as Y. DFT has Sm with its 4f shell in the core, so the edges leave out any 4f levels.", "By our own rule, a cell is partly crystallised if its cations' strongest Bragg peak is over half a perfect crystal's. Glassy ones have 0.15 to 0.4 of it, and some lie between.", "The hybrid's gaps of these glasses can miss those of real films by about 2 eV either way. Silica's is 9.9 eV against a measured 8.9 (Afanas'ev and Stesmans, 2000), and MgO's barriers on GaN are 2.3 eV for holes and 0.1 for electrons, against a measured 1.2 and 2.8 (Supardan and colleagues, 2019)."], "against_photoemission": "This very pair wasn't compared. In the check's HfO₂ on 4H-SiC, the insulator's conduction edge over the channel's valence edge is 0.23 eV above one group's measured value, and the barrier for holes is 0.57 eV above one group's measured value. This design may miss by another amount.", "quench_ps": 13.8, "partly_crystallised": false, "strongest_bragg_peak_of_the_cations": 0.253, "barriers_ev": {"electrons": 1.223, "holes": 1.878}, "r2scan_gap_at_one_k_point_ev": 2.719, "largest_force_left_ev_angstrom": 0.153, "structure_from_learned_potential": {"lattice_angstrom": [[9.228, 5.328, 0.0], [-9.228, 5.328, 0.0], [0.0, 0.0, 45.011]], "sites_fractional": [["Si", 0.001, 0.508, 0.6085], ["Si", 0.1702, 0.8373, 0.6101], ["Si", 0.9992, 0.0011, 0.6077], ["Si", 0.1705, 0.3351, 0.6077], ["Si", 0.3368, 0.6712, 0.6098], ["Si", 0.3319, 0.1685, 0.6094], ["Si", 0.5003, 0.5032, 0.6105], ["Si", 0.6702, 0.8379, 0.6086], ["Si", 0.5016, 0.0022, 0.6077], ["Si", 0.6686, 0.3341, 0.6081], ["Si", 0.8325, 0.6695, 0.6105], ["Si", 0.8379, 0.1728, 0.6078], ["C", 0.1698, 0.671, 0.5955], ["C", 0.3342, 0.003, 0.5952], ["C", 0.1665, 0.1679, 0.5941], ["C", 0.3357, 0.5035, 0.5954], ["C", 0.5018, 0.8351, 0.595], ["C", 0.5007, 0.3361, 0.5962], ["C", 0.6672, 0.6682, 0.5956], ["C", 0.8351, 0.0045, 0.5944], ["C", 0.6693, 0.169, 0.594], ["C", 0.8335, 0.5044, 0.5953], ["C", 0.0005, 0.8334, 0.5959], ["C", 0.0043, 0.3404, 0.5951], ["Si", 0.1674, 0.6676, 0.5532], ["Si", 0.333, 0.0003, 0.5531], ["Si", 0.1666, 0.1667, 0.5526], ["Si", 0.334, 0.5009, 0.5531], ["Si", 0.5001, 0.8332, 0.553], ["Si", 0.4999, 0.3339, 0.5534], ["Si", 0.6666, 0.6664, 0.5533], ["Si", 0.8334, 0.0008, 0.5526], ["Si", 0.667, 0.1668, 0.5525], ["Si", 0.8334, 0.5012, 0.553], ["Si", 0.9999, 0.8327, 0.5533], ["Si", 0.0009, 0.3347, 0.5528], ["C", 0.1667, 0.5, 0.539], ["C", 0.3333, 0.8333, 0.539], ["C", 0.1667, 1.0, 0.539], ["C", 0.3333, 0.3333, 0.539], ["C", 0.5, 0.6667, 0.539], ["C", 0.5, 0.1667, 0.539], ["C", 0.6667, 0.5, 0.539], ["C", 0.8333, 0.8333, 0.539], ["C", 0.6667, 1.0, 0.539], ["C", 0.8333, 0.3333, 0.539], ["C", 0.0, 0.6667, 0.539], ["C", 0.0, 0.1667, 0.539], ["Si", 0.1667, 0.5, 0.497], ["Si", 0.3333, 0.8333, 0.497], ["Si", 0.1667, 1.0, 0.497], ["Si", 0.3333, 0.3333, 0.497], ["Si", 0.5, 0.6667, 0.497], ["Si", 0.5, 0.1667, 0.497], ["Si", 0.6667, 0.5, 0.497], ["Si", 0.8333, 0.8333, 0.497], ["Si", 0.6667, 1.0, 0.497], ["Si", 0.8333, 0.3333, 0.497], ["Si", 0.0, 0.6667, 0.497], ["Si", 0.0, 0.1667, 0.497], ["C", 0.1667, 0.6667, 0.4829], ["C", 0.3333, 0.0, 0.4829], ["C", 0.1667, 0.1667, 0.4829], ["C", 0.3333, 0.5, 0.4829], ["C", 0.5, 0.8333, 0.4829], ["C", 0.5, 0.3333, 0.4829], ["C", 0.6667, 0.6667, 0.4829], ["C", 0.8333, 0.0, 0.4829], ["C", 0.6667, 0.1667, 0.4829], ["C", 0.8333, 0.5, 0.4829], ["C", 0.0, 0.8333, 0.4829], ["C", 0.0, 0.3333, 0.4829], ["Si", 0.1667, 0.6667, 0.441], ["Si", 0.3333, 0.0, 0.441], ["Si", 0.1667, 0.1667, 0.441], ["Si", 0.3333, 0.5, 0.441], ["Si", 0.5, 0.8333, 0.441], ["Si", 0.5, 0.3333, 0.441], ["Si", 0.6667, 0.6667, 0.441], ["Si", 0.8333, 0.0, 0.441], ["Si", 0.6667, 0.1667, 0.441], ["Si", 0.8333, 0.5, 0.441], ["Si", 0.0, 0.8333, 0.441], ["Si", 0.0, 0.3333, 0.441], ["C", 1.0, 0.5, 0.4272], ["C", 0.1667, 0.8333, 0.4272], ["C", 0.0, 0.0, 0.4272], ["C", 0.1667, 0.3333, 0.4272], ["C", 0.3333, 0.6667, 0.4272], ["C", 0.3333, 0.1667, 0.4272], ["C", 0.5, 0.5, 0.4272], ["C", 0.6667, 0.8333, 0.4272], ["C", 0.5, 1.0, 0.4272], ["C", 0.6667, 0.3333, 0.4272], ["C", 0.8333, 0.6667, 0.4272], ["C", 0.8333, 0.1667, 0.4272], ["Si", 1.0, 0.5, 0.3851], ["Si", 0.1667, 0.8333, 0.3851], ["Si", 0.0, 0.0, 0.3851], ["Si", 0.1667, 0.3333, 0.3851], ["Si", 0.3333, 0.6667, 0.3851], ["Si", 0.3333, 0.1667, 0.3851], ["Si", 0.5, 0.5, 0.3851], ["Si", 0.6667, 0.8333, 0.3851], ["Si", 0.5, 1.0, 0.3851], ["Si", 0.6667, 0.3333, 0.3851], ["Si", 0.8333, 0.6667, 0.3851], ["Si", 0.8333, 0.1667, 0.3851], ["C", 0.1667, 0.6667, 0.3711], ["C", 0.3333, 0.0, 0.3711], ["C", 0.1667, 0.1667, 0.3711], ["C", 0.3333, 0.5, 0.3711], ["C", 0.5, 0.8333, 0.3711], ["C", 0.5, 0.3333, 0.3711], ["C", 0.6667, 0.6667, 0.3711], ["C", 0.8333, 0.0, 0.3711], ["C", 0.6667, 0.1667, 0.3711], ["C", 0.8333, 0.5, 0.3711], ["C", 0.0, 0.8333, 0.3711], ["C", 0.0, 0.3333, 0.3711], ["H", 0.1667, 0.6667, 0.3473], ["H", 0.3333, 0.0, 0.3473], ["H", 0.1667, 0.1667, 0.3473], ["H", 0.3333, 0.5, 0.3473], ["H", 0.5, 0.8333, 0.3473], ["H", 0.5, 0.3333, 0.3473], ["H", 0.6667, 0.6667, 0.3473], ["H", 0.8333, 0.0, 0.3473], ["H", 0.6667, 0.1667, 0.3473], ["H", 0.8333, 0.5, 0.3473], ["H", 0.0, 0.8333, 0.3473], ["H", 0.0, 0.3333, 0.3473], ["Si", 0.0016, 0.5027, 0.0002], ["Si", 0.1665, 0.8349, 0.0007], ["Si", 0.9998, 0.0002, 0.9997], ["Si", 0.1617, 0.3299, 0.0007], ["Si", 0.3313, 0.6664, 0.0002], ["Si", 0.3345, 0.1674, 0.9992], ["Si", 0.4979, 0.5018, 0.9994], ["Si", 0.6637, 0.8359, 0.9984], ["Si", 0.502, 0.0049, 0.0007], ["Si", 0.6661, 0.3364, 0.0002], ["Si", 0.8314, 0.6686, 0.0001], ["Si", 0.836, 0.1679, 0.9996], ["C", 0.1667, 0.6677, 0.0142], ["C", 0.3339, 0.0021, 0.0141], ["C", 0.1672, 0.1663, 0.0137], ["C", 0.331, 0.499, 0.0135], ["C", 0.4978, 0.8344, 0.0135], ["C", 0.4998, 0.336, 0.0134], ["C", 0.6637, 0.6688, 0.0133], ["C", 0.8322, 0.0001, 0.0133], ["C", 0.6699, 0.171, 0.0138], ["C", 0.8334, 0.5017, 0.0138], ["C", 0.999, 0.8341, 0.0138], ["C", 0.9988, 0.3343, 0.0143], ["Si", 0.1667, 0.6668, 0.0561], ["Si", 0.3334, 0.0004, 0.056], ["Si", 0.1668, 0.1664, 0.0558], ["Si", 0.3331, 0.4998, 0.0558], ["Si", 0.4997, 0.8334, 0.0557], ["Si", 0.5, 0.334, 0.0558], ["Si", 0.6659, 0.6672, 0.0556], ["Si", 0.8329, 0.9999, 0.0556], ["Si", 0.6677, 0.1677, 0.0559], ["Si", 0.8333, 0.5001, 0.0559], ["Si", 0.9997, 0.8335, 0.0558], ["Si", 0.9995, 0.3333, 0.0561], ["C", 0.1667, 0.5, 0.0698], ["C", 0.3333, 0.8333, 0.0698], ["C", 0.1667, 1.0, 0.0698], ["C", 0.3333, 0.3333, 0.0698], ["C", 0.5, 0.6667, 0.0698], ["C", 0.5, 0.1667, 0.0698], ["C", 0.6667, 0.5, 0.0698], ["C", 0.8333, 0.8333, 0.0698], ["C", 0.6667, 1.0, 0.0698], ["C", 0.8333, 0.3333, 0.0698], ["C", 0.0, 0.6667, 0.0698], ["C", 0.0, 0.1667, 0.0698], ["Si", 0.1667, 0.5, 0.1119], ["Si", 0.3333, 0.8333, 0.1119], ["Si", 0.1667, 1.0, 0.1119], ["Si", 0.3333, 0.3333, 0.1119], ["Si", 0.5, 0.6667, 0.1119], ["Si", 0.5, 0.1667, 0.1119], ["Si", 0.6667, 0.5, 0.1119], ["Si", 0.8333, 0.8333, 0.1119], ["Si", 0.6667, 1.0, 0.1119], ["Si", 0.8333, 0.3333, 0.1119], ["Si", 0.0, 0.6667, 0.1119], ["Si", 0.0, 0.1667, 0.1119], ["C", 0.1667, 0.6667, 0.1259], ["C", 0.3333, 0.0, 0.1259], ["C", 0.1667, 0.1667, 0.1259], ["C", 0.3333, 0.5, 0.1259], ["C", 0.5, 0.8333, 0.1259], ["C", 0.5, 0.3333, 0.1259], ["C", 0.6667, 0.6667, 0.1259], ["C", 0.8333, 0.0, 0.1259], ["C", 0.6667, 0.1667, 0.1259], ["C", 0.8333, 0.5, 0.1259], ["C", 0.0, 0.8333, 0.1259], ["C", 0.0, 0.3333, 0.1259], ["Si", 0.1667, 0.6667, 0.1678], ["Si", 0.3333, 0.0, 0.1678], ["Si", 0.1667, 0.1667, 0.1678], ["Si", 0.3333, 0.5, 0.1678], ["Si", 0.5, 0.8333, 0.1678], ["Si", 0.5, 0.3333, 0.1678], ["Si", 0.6667, 0.6667, 0.1678], ["Si", 0.8333, 0.0, 0.1678], ["Si", 0.6667, 0.1667, 0.1678], ["Si", 0.8333, 0.5, 0.1678], ["Si", 0.0, 0.8333, 0.1678], ["Si", 0.0, 0.3333, 0.1678], ["C", 1.0, 0.5, 0.1817], ["C", 0.1667, 0.8333, 0.1817], ["C", 0.0, 0.0, 0.1817], ["C", 0.1667, 0.3333, 0.1817], ["C", 0.3333, 0.6667, 0.1817], ["C", 0.3333, 0.1667, 0.1817], ["C", 0.5, 0.5, 0.1817], ["C", 0.6667, 0.8333, 0.1817], ["C", 0.5, 1.0, 0.1817], ["C", 0.6667, 0.3333, 0.1817], ["C", 0.8333, 0.6667, 0.1817], ["C", 0.8333, 0.1667, 0.1817], ["Si", 1.0, 0.5, 0.2238], ["Si", 0.1667, 0.8333, 0.2238], ["Si", 0.0, 0.0, 0.2238], ["Si", 0.1667, 0.3333, 0.2238], ["Si", 0.3333, 0.6667, 0.2238], ["Si", 0.3333, 0.1667, 0.2238], ["Si", 0.5, 0.5, 0.2238], ["Si", 0.6667, 0.8333, 0.2238], ["Si", 0.5, 1.0, 0.2238], ["Si", 0.6667, 0.3333, 0.2238], ["Si", 0.8333, 0.6667, 0.2238], ["Si", 0.8333, 0.1667, 0.2238], ["C", 0.1667, 0.6667, 0.2378], ["C", 0.3333, 0.0, 0.2378], ["C", 0.1667, 0.1667, 0.2378], ["C", 0.3333, 0.5, 0.2378], ["C", 0.5, 0.8333, 0.2378], ["C", 0.5, 0.3333, 0.2378], ["C", 0.6667, 0.6667, 0.2378], ["C", 0.8333, 0.0, 0.2378], ["C", 0.6667, 0.1667, 0.2378], ["C", 0.8333, 0.5, 0.2378], ["C", 0.0, 0.8333, 0.2378], ["C", 0.0, 0.3333, 0.2378], ["H", 0.1667, 0.6667, 0.2615], ["H", 0.3333, 0.0, 0.2615], ["H", 0.1667, 0.1667, 0.2615], ["H", 0.3333, 0.5, 0.2615], ["H", 0.5, 0.8333, 0.2615], ["H", 0.5, 0.3333, 0.2615], ["H", 0.6667, 0.6667, 0.2615], ["H", 0.8333, 0.0, 0.2615], ["H", 0.6667, 0.1667, 0.2615], ["H", 0.8333, 0.5, 0.2615], ["H", 0.0, 0.8333, 0.2615], ["H", 0.0, 0.3333, 0.2615], ["O", 0.8488, 0.1932, 0.6445], ["Hf", 0.3878, 0.6224, 0.8706], ["O", 0.9649, 0.3185, 0.7522], ["O", 0.9957, 0.5158, 0.6456], ["O", 0.4323, 0.4994, 0.901], ["O", 0.004, 0.5018, 0.9635], ["O", 0.4073, 0.8978, 0.7034], ["Hf", 0.8419, 0.3441, 0.9382], ["O", 0.4838, 0.6972, 0.7521], ["Hf", 0.7802, 0.796, 0.6774], ["O", 0.2541, 0.0871, 0.7057], ["O", 0.816, 0.6608, 0.9643], ["Hf", 0.9986, 0.1154, 0.9293], ["O", 0.3124, 0.8654, 0.7993], ["O", 0.3236, 0.6534, 0.963], ["O", 0.5731, 0.736, 0.6969], ["O", 0.589, 0.648, 0.853], ["Hf", 0.1303, 0.9277, 0.8791], ["O", 0.4363, 0.1438, 0.811], ["Hf", 0.8637, 0.9616, 0.7842], ["O", 0.3114, 0.1673, 0.6452], ["O", 0.931, 0.1102, 0.861], ["O", 0.7239, 0.6171, 0.7066], ["Hf", 0.0934, 0.2415, 0.8351], ["O", 0.2641, 0.4038, 0.8562], ["Hf", 0.7963, 0.19, 0.8724], ["O", 0.9892, 0.955, 0.9009], ["O", 0.6523, 0.8439, 0.9622], ["O", 0.6885, 0.8438, 0.6443], ["O", 0.1918, 0.6345, 0.8552], ["O", 0.1092, 0.8621, 0.8346], ["Hf", 0.9919, 0.5267, 0.877], ["O", 0.727, 0.6612, 0.8997], ["O", 0.0919, 0.7716, 0.7115], ["O", 0.7975, 0.0336, 0.9095], ["O", 0.9227, 0.159, 0.8011], ["O", 0.6602, 0.163, 0.9153], ["O", 0.5854, 0.2423, 0.6971], ["O", 0.5482, 0.0468, 0.7525], ["O", 0.3112, 0.0861, 0.8982], ["Sm", 0.5557, 0.0223, 0.8064], ["Hf", 0.9023, 0.1545, 0.7247], ["Hf", 0.0915, 0.9387, 0.7339], ["O", 0.6653, 0.3407, 0.9626], ["O", 0.9062, 0.6422, 0.8567], ["O", 0.8349, 0.5007, 0.9145], ["Sm", 0.7646, 0.8651, 0.8743], ["O", 0.539, 0.3394, 0.753], ["Hf", 0.2278, 0.7636, 0.6827], ["O", 0.1018, 0.7399, 0.8993], ["O", 0.4986, 0.3541, 0.8472], ["O", 0.1989, 0.5556, 0.6917], ["O", 0.6789, 0.328, 0.6443], ["O", 0.7148, 0.0329, 0.6984], ["Hf", 0.6877, 0.5045, 0.8668], ["Hf", 0.6618, 0.1431, 0.6706], ["O", 0.3943, 0.9148, 0.9192], ["O", 0.9731, 0.3584, 0.8418], ["Hf", 0.9261, 0.3581, 0.795], ["Hf", 0.2273, 0.0228, 0.8045], ["O", 0.8292, 0.8404, 0.8245], ["Hf", 0.9178, 0.7118, 0.8126], ["O", 0.7139, 0.2889, 0.7968], ["O", 0.0403, 0.1048, 0.7484], ["O", 0.1787, 0.8364, 0.6464], ["O", 0.2746, 0.0419, 0.759], ["O", 0.9939, 0.9953, 0.6441], ["O", 0.3831, 0.4489, 0.7166], ["Hf", 0.4633, 0.1406, 0.9309], ["O", 0.35, 0.1681, 0.9631], ["Sm", 0.7747, 0.4746, 0.6816], ["O", 0.1505, 0.3217, 0.9643], ["Sm", 0.2174, 0.3416, 0.7625], ["O", 0.4919, 0.5094, 0.6473], ["O", 0.6529, 0.8888, 0.796], ["O", 0.641, 0.0339, 0.8506], ["O", 0.5108, 0.0074, 0.6438], ["O", 0.1697, 0.8306, 0.9648], ["O", 0.7686, 0.3672, 0.865], ["Hf", 0.5932, 0.6829, 0.8085], ["O", 0.1918, 0.1209, 0.8525], ["O", 0.7371, 0.7046, 0.7716], ["O", 0.5382, 0.3406, 0.9082], ["O", 0.5194, 0.0241, 0.9647], ["O", 0.1636, 0.4559, 0.7951], ["Hf", 0.5733, 0.5722, 0.7424], ["O", 0.9595, 0.9445, 0.6989], ["Hf", 0.2232, 0.7395, 0.9332], ["Hf", 0.2218, 0.6612, 0.812], ["O", 0.8233, 0.668, 0.6482], ["O", 0.0013, 0.5836, 0.7982], ["O", 0.414, 0.6867, 0.8244], ["O", 0.4682, 0.4825, 0.7852], ["O", 0.8478, 0.1752, 0.9625], ["Hf", 0.4012, 0.5661, 0.6796], ["O", 0.7686, 0.9631, 0.7454], ["O", 0.1922, 0.2658, 0.913], ["O", 0.5411, 0.7973, 0.8961], ["O", 0.8642, 0.3259, 0.6947], ["O", 0.0724, 0.2404, 0.6959], ["Hf", 0.0367, 0.3803, 0.67], ["O", 0.0013, 0.0072, 0.9636], ["O", 0.2378, 0.5781, 0.909], ["O", 0.491, 0.5021, 0.9617], ["O", 0.1708, 0.3282, 0.645], ["O", 0.3407, 0.6739, 0.6465], ["O", 0.7098, 0.5448, 0.8184], ["Hf", 0.3476, 0.2889, 0.8805], ["Hf", 0.1486, 0.1249, 0.6728], ["Hf", 0.5584, 0.351, 0.8009], ["O", 0.9593, 0.3433, 0.9039], ["Hf", 0.3025, 0.4681, 0.9359], ["O", 0.1966, 0.1987, 0.7991], ["Hf", 0.4546, 0.1477, 0.7323], ["Hf", 0.6763, 0.5363, 0.9341], ["O", 0.0187, 0.8818, 0.7799], ["Hf", 0.559, 0.8845, 0.7306], ["Hf", 0.601, 0.9407, 0.9299]]}, "structure_after_r2scan": {"lattice_angstrom": [[9.228, 5.328, 0.0], [-9.228, 5.328, 0.0], [0.0, 0.0, 45.011]], "sites_fractional": [["Si", 0.0016, 0.5065, 0.6091], ["Si", 0.169, 0.8363, 0.6094], ["Si", 0.0014, 0.002, 0.6077], ["Si", 0.1727, 0.3357, 0.6081], ["Si", 0.3338, 0.6694, 0.6096], ["Si", 0.3351, 0.1697, 0.6089], ["Si", 0.5025, 0.5047, 0.6096], ["Si", 0.6695, 0.8376, 0.6079], ["Si", 0.5, 0.0003, 0.6079], ["Si", 0.6694, 0.3338, 0.6093], ["Si", 0.8315, 0.6692, 0.6101], ["Si", 0.8363, 0.1693, 0.6079], ["C", 0.168, 0.6695, 0.5951], ["C", 0.334, 0.0026, 0.595], ["C", 0.1686, 0.169, 0.5942], ["C", 0.3358, 0.5032, 0.5952], ["C", 0.5002, 0.8337, 0.5949], ["C", 0.5031, 0.3369, 0.596], ["C", 0.6679, 0.669, 0.5949], ["C", 0.8361, 0.0038, 0.5942], ["C", 0.6686, 0.168, 0.5945], ["C", 0.8341, 0.5034, 0.5959], ["C", 0.0001, 0.8335, 0.5957], ["C", 0.0044, 0.3385, 0.5958], ["Si", 0.1669, 0.6671, 0.5531], ["Si", 0.3332, 0.0004, 0.5531], ["Si", 0.167, 0.167, 0.5526], ["Si", 0.3339, 0.5007, 0.5531], ["Si", 0.4996, 0.8329, 0.553], ["Si", 0.5006, 0.3339, 0.5535], ["Si", 0.6668, 0.6666, 0.553], ["Si", 0.8337, 0.0007, 0.5526], ["Si", 0.6668, 0.1668, 0.5528], ["Si", 0.8334, 0.5009, 0.5533], ["Si", 0.9997, 0.8327, 0.5533], ["Si", 0.0011, 0.3345, 0.5531], ["C", 0.1667, 0.5, 0.539], ["C", 0.3333, 0.8333, 0.539], ["C", 0.1667, 1.0, 0.539], ["C", 0.3333, 0.3333, 0.539], ["C", 0.5, 0.6667, 0.539], ["C", 0.5, 0.1667, 0.539], ["C", 0.6667, 0.5, 0.539], ["C", 0.8333, 0.8333, 0.539], ["C", 0.6667, 1.0, 0.539], ["C", 0.8333, 0.3333, 0.539], ["C", 0.0, 0.6667, 0.539], ["C", 0.0, 0.1667, 0.539], ["Si", 0.1667, 0.5, 0.497], ["Si", 0.3333, 0.8333, 0.497], ["Si", 0.1667, 1.0, 0.497], ["Si", 0.3333, 0.3333, 0.497], ["Si", 0.5, 0.6667, 0.497], ["Si", 0.5, 0.1667, 0.497], ["Si", 0.6667, 0.5, 0.497], ["Si", 0.8333, 0.8333, 0.497], ["Si", 0.6667, 1.0, 0.497], ["Si", 0.8333, 0.3333, 0.497], ["Si", 0.0, 0.6667, 0.497], ["Si", 0.0, 0.1667, 0.497], ["C", 0.1667, 0.6667, 0.4829], ["C", 0.3333, 0.0, 0.4829], ["C", 0.1667, 0.1667, 0.4829], ["C", 0.3333, 0.5, 0.4829], ["C", 0.5, 0.8333, 0.4829], ["C", 0.5, 0.3333, 0.4829], ["C", 0.6667, 0.6667, 0.4829], ["C", 0.8333, 0.0, 0.4829], ["C", 0.6667, 0.1667, 0.4829], ["C", 0.8333, 0.5, 0.4829], ["C", 0.0, 0.8333, 0.4829], ["C", 0.0, 0.3333, 0.4829], ["Si", 0.1667, 0.6667, 0.441], ["Si", 0.3333, 0.0, 0.441], ["Si", 0.1667, 0.1667, 0.441], ["Si", 0.3333, 0.5, 0.441], ["Si", 0.5, 0.8333, 0.441], ["Si", 0.5, 0.3333, 0.441], ["Si", 0.6667, 0.6667, 0.441], ["Si", 0.8333, 0.0, 0.441], ["Si", 0.6667, 0.1667, 0.441], ["Si", 0.8333, 0.5, 0.441], ["Si", 0.0, 0.8333, 0.441], ["Si", 0.0, 0.3333, 0.441], ["C", 1.0, 0.5, 0.4272], ["C", 0.1667, 0.8333, 0.4272], ["C", 0.0, 0.0, 0.4272], ["C", 0.1667, 0.3333, 0.4272], ["C", 0.3333, 0.6667, 0.4272], ["C", 0.3333, 0.1667, 0.4272], ["C", 0.5, 0.5, 0.4272], ["C", 0.6667, 0.8333, 0.4272], ["C", 0.5, 1.0, 0.4272], ["C", 0.6667, 0.3333, 0.4272], ["C", 0.8333, 0.6667, 0.4272], ["C", 0.8333, 0.1667, 0.4272], ["Si", 1.0, 0.5, 0.3851], ["Si", 0.1667, 0.8333, 0.3851], ["Si", 0.0, 0.0, 0.3851], ["Si", 0.1667, 0.3333, 0.3851], ["Si", 0.3333, 0.6667, 0.3851], ["Si", 0.3333, 0.1667, 0.3851], ["Si", 0.5, 0.5, 0.3851], ["Si", 0.6667, 0.8333, 0.3851], ["Si", 0.5, 1.0, 0.3851], ["Si", 0.6667, 0.3333, 0.3851], ["Si", 0.8333, 0.6667, 0.3851], ["Si", 0.8333, 0.1667, 0.3851], ["C", 0.1667, 0.6667, 0.3711], ["C", 0.3333, 0.0, 0.3711], ["C", 0.1667, 0.1667, 0.3711], ["C", 0.3333, 0.5, 0.3711], ["C", 0.5, 0.8333, 0.3711], ["C", 0.5, 0.3333, 0.3711], ["C", 0.6667, 0.6667, 0.3711], ["C", 0.8333, 0.0, 0.3711], ["C", 0.6667, 0.1667, 0.3711], ["C", 0.8333, 0.5, 0.3711], ["C", 0.0, 0.8333, 0.3711], ["C", 0.0, 0.3333, 0.3711], ["H", 0.1667, 0.6667, 0.3473], ["H", 0.3333, 0.0, 0.3473], ["H", 0.1667, 0.1667, 0.3473], ["H", 0.3333, 0.5, 0.3473], ["H", 0.5, 0.8333, 0.3473], ["H", 0.5, 0.3333, 0.3473], ["H", 0.6667, 0.6667, 0.3473], ["H", 0.8333, 0.0, 0.3473], ["H", 0.6667, 0.1667, 0.3473], ["H", 0.8333, 0.5, 0.3473], ["H", 0.0, 0.8333, 0.3473], ["H", 0.0, 0.3333, 0.3473], ["Si", 0.9988, 0.4968, 0.9997], ["Si", 0.1639, 0.8297, 0.0003], ["Si", 0.9979, 0.9962, 0.9999], ["Si", 0.161, 0.327, 0.0015], ["Si", 0.33, 0.6618, 0.9998], ["Si", 0.3326, 0.1622, 0.9992], ["Si", 0.4961, 0.4969, 0.9995], ["Si", 0.6619, 0.8307, 0.999], ["Si", 0.4988, 0.9985, 0.0007], ["Si", 0.6644, 0.3309, 0.0005], ["Si", 0.829, 0.6634, 0.9997], ["Si", 0.8343, 0.162, 0.0003], ["C", 0.1647, 0.6629, 0.0138], ["C", 0.3315, 0.997, 0.0141], ["C", 0.1659, 0.1623, 0.0138], ["C", 0.3307, 0.4963, 0.0138], ["C", 0.4962, 0.83, 0.0136], ["C", 0.4982, 0.3316, 0.0134], ["C", 0.6624, 0.6644, 0.0133], ["C", 0.8307, 0.9952, 0.0137], ["C", 0.6673, 0.1653, 0.0138], ["C", 0.832, 0.4977, 0.0136], ["C", 0.9969, 0.8297, 0.0135], ["C", 0.9969, 0.3304, 0.0146], ["Si", 0.1663, 0.6658, 0.0558], ["Si", 0.3328, 0.9994, 0.0558], ["Si", 0.1667, 0.1655, 0.0557], ["Si", 0.3332, 0.4996, 0.0559], ["Si", 0.499, 0.8325, 0.0557], ["Si", 0.4996, 0.3332, 0.0557], ["Si", 0.6657, 0.6664, 0.0555], ["Si", 0.8326, 0.9989, 0.0557], ["Si", 0.6672, 0.1667, 0.0559], ["Si", 0.8333, 0.4996, 0.0557], ["Si", 0.9992, 0.8327, 0.0556], ["Si", 0.9991, 0.3329, 0.0561], ["C", 0.1667, 0.5, 0.0698], ["C", 0.3333, 0.8333, 0.0698], ["C", 0.1667, 1.0, 0.0698], ["C", 0.3333, 0.3333, 0.0698], ["C", 0.5, 0.6667, 0.0698], ["C", 0.5, 0.1667, 0.0698], ["C", 0.6667, 0.5, 0.0698], ["C", 0.8333, 0.8333, 0.0698], ["C", 0.6667, 1.0, 0.0698], ["C", 0.8333, 0.3333, 0.0698], ["C", 0.0, 0.6667, 0.0698], ["C", 0.0, 0.1667, 0.0698], ["Si", 0.1667, 0.5, 0.1119], ["Si", 0.3333, 0.8333, 0.1119], ["Si", 0.1667, 1.0, 0.1119], ["Si", 0.3333, 0.3333, 0.1119], ["Si", 0.5, 0.6667, 0.1119], ["Si", 0.5, 0.1667, 0.1119], ["Si", 0.6667, 0.5, 0.1119], ["Si", 0.8333, 0.8333, 0.1119], ["Si", 0.6667, 1.0, 0.1119], ["Si", 0.8333, 0.3333, 0.1119], ["Si", 0.0, 0.6667, 0.1119], ["Si", 0.0, 0.1667, 0.1119], ["C", 0.1667, 0.6667, 0.1259], ["C", 0.3333, 0.0, 0.1259], ["C", 0.1667, 0.1667, 0.1259], ["C", 0.3333, 0.5, 0.1259], ["C", 0.5, 0.8333, 0.1259], ["C", 0.5, 0.3333, 0.1259], ["C", 0.6667, 0.6667, 0.1259], ["C", 0.8333, 0.0, 0.1259], ["C", 0.6667, 0.1667, 0.1259], ["C", 0.8333, 0.5, 0.1259], ["C", 0.0, 0.8333, 0.1259], ["C", 0.0, 0.3333, 0.1259], ["Si", 0.1667, 0.6667, 0.1678], ["Si", 0.3333, 0.0, 0.1678], ["Si", 0.1667, 0.1667, 0.1678], ["Si", 0.3333, 0.5, 0.1678], ["Si", 0.5, 0.8333, 0.1678], ["Si", 0.5, 0.3333, 0.1678], ["Si", 0.6667, 0.6667, 0.1678], ["Si", 0.8333, 0.0, 0.1678], ["Si", 0.6667, 0.1667, 0.1678], ["Si", 0.8333, 0.5, 0.1678], ["Si", 0.0, 0.8333, 0.1678], ["Si", 0.0, 0.3333, 0.1678], ["C", 1.0, 0.5, 0.1817], ["C", 0.1667, 0.8333, 0.1817], ["C", 0.0, 0.0, 0.1817], ["C", 0.1667, 0.3333, 0.1817], ["C", 0.3333, 0.6667, 0.1817], ["C", 0.3333, 0.1667, 0.1817], ["C", 0.5, 0.5, 0.1817], ["C", 0.6667, 0.8333, 0.1817], ["C", 0.5, 1.0, 0.1817], ["C", 0.6667, 0.3333, 0.1817], ["C", 0.8333, 0.6667, 0.1817], ["C", 0.8333, 0.1667, 0.1817], ["Si", 1.0, 0.5, 0.2238], ["Si", 0.1667, 0.8333, 0.2238], ["Si", 0.0, 0.0, 0.2238], ["Si", 0.1667, 0.3333, 0.2238], ["Si", 0.3333, 0.6667, 0.2238], ["Si", 0.3333, 0.1667, 0.2238], ["Si", 0.5, 0.5, 0.2238], ["Si", 0.6667, 0.8333, 0.2238], ["Si", 0.5, 1.0, 0.2238], ["Si", 0.6667, 0.3333, 0.2238], ["Si", 0.8333, 0.6667, 0.2238], ["Si", 0.8333, 0.1667, 0.2238], ["C", 0.1667, 0.6667, 0.2378], ["C", 0.3333, 0.0, 0.2378], ["C", 0.1667, 0.1667, 0.2378], ["C", 0.3333, 0.5, 0.2378], ["C", 0.5, 0.8333, 0.2378], ["C", 0.5, 0.3333, 0.2378], ["C", 0.6667, 0.6667, 0.2378], ["C", 0.8333, 0.0, 0.2378], ["C", 0.6667, 0.1667, 0.2378], ["C", 0.8333, 0.5, 0.2378], ["C", 0.0, 0.8333, 0.2378], ["C", 0.0, 0.3333, 0.2378], ["H", 0.1667, 0.6667, 0.2615], ["H", 0.3333, 0.0, 0.2615], ["H", 0.1667, 0.1667, 0.2615], ["H", 0.3333, 0.5, 0.2615], ["H", 0.5, 0.8333, 0.2615], ["H", 0.5, 0.3333, 0.2615], ["H", 0.6667, 0.6667, 0.2615], ["H", 0.8333, 0.0, 0.2615], ["H", 0.6667, 0.1667, 0.2615], ["H", 0.8333, 0.5, 0.2615], ["H", 0.0, 0.8333, 0.2615], ["H", 0.0, 0.3333, 0.2615], ["O", 0.8446, 0.1829, 0.6446], ["Hf", 0.3567, 0.5842, 0.8703], ["O", 0.9282, 0.255, 0.7516], ["O", 0.0005, 0.5107, 0.6466], ["O", 0.406, 0.4645, 0.8996], ["O", 0.997, 0.4902, 0.9627], ["O", 0.3609, 0.8606, 0.7057], ["Hf", 0.8296, 0.318, 0.9386], ["O", 0.448, 0.6418, 0.7486], ["Hf", 0.7321, 0.7598, 0.6767], ["O", 0.213, 0.0357, 0.704], ["O", 0.8088, 0.6489, 0.9639], ["Hf", 0.9763, 0.0803, 0.9272], ["O", 0.2661, 0.8054, 0.7981], ["O", 0.3215, 0.6466, 0.9625], ["O", 0.5297, 0.71, 0.6931], ["O", 0.5536, 0.6024, 0.8524], ["Hf", 0.1074, 0.8981, 0.878], ["O", 0.3908, 0.0883, 0.8107], ["Hf", 0.8294, 0.9108, 0.783], ["O", 0.3242, 0.174, 0.645], ["O", 0.9088, 0.0781, 0.8623], ["O", 0.6824, 0.582, 0.7062], ["Hf", 0.0656, 0.2008, 0.8343], ["O", 0.2318, 0.3668, 0.856], ["Hf", 0.7705, 0.1549, 0.8727], ["O", 0.9656, 0.9178, 0.9012], ["O", 0.6479, 0.8334, 0.9628], ["O", 0.6857, 0.8464, 0.6435], ["O", 0.1591, 0.592, 0.8544], ["O", 0.0702, 0.8246, 0.8335], ["Hf", 0.9616, 0.4936, 0.8771], ["O", 0.7011, 0.6223, 0.899], ["O", 0.0321, 0.709, 0.704], ["O", 0.7714, 0.0013, 0.9099], ["O", 0.8825, 0.1036, 0.8015], ["O", 0.6418, 0.1361, 0.916], ["O", 0.5508, 0.2014, 0.6985], ["O", 0.5123, 0.9956, 0.7534], ["O", 0.287, 0.0527, 0.8985], ["Sm", 0.5176, 0.9646, 0.8074], ["Hf", 0.87, 0.0956, 0.7221], ["Hf", 0.0439, 0.882, 0.7298], ["O", 0.6642, 0.3313, 0.963], ["O", 0.8712, 0.5987, 0.8559], ["O", 0.8255, 0.4771, 0.9147], ["Sm", 0.7341, 0.8283, 0.873], ["O", 0.4841, 0.2766, 0.7536], ["Hf", 0.2035, 0.7297, 0.679], ["O", 0.0827, 0.7111, 0.8979], ["O", 0.4634, 0.306, 0.8471], ["O", 0.1799, 0.5271, 0.6916], ["O", 0.6807, 0.3275, 0.6457], ["O", 0.6782, 0.005, 0.6987], ["Hf", 0.6509, 0.4594, 0.867], ["Hf", 0.6499, 0.1383, 0.6712], ["O", 0.3719, 0.8854, 0.92], ["O", 0.9347, 0.3117, 0.8403], ["Hf", 0.8853, 0.3008, 0.7943], ["Hf", 0.1878, 0.9591, 0.7997], ["O", 0.7937, 0.7889, 0.8223], ["Hf", 0.8809, 0.6587, 0.8116], ["O", 0.674, 0.2359, 0.7971], ["O", 0.0028, 0.0445, 0.7476], ["O", 0.1735, 0.8328, 0.6456], ["O", 0.2281, 0.9709, 0.7552], ["O", 0.0077, 0.0059, 0.644], ["O", 0.3554, 0.3993, 0.7115], ["Hf", 0.4431, 0.1119, 0.9304], ["O", 0.346, 0.1584, 0.9631], ["Sm", 0.8037, 0.4932, 0.6828], ["O", 0.1504, 0.3211, 0.9656], ["Sm", 0.1791, 0.2837, 0.7603], ["O", 0.5001, 0.5169, 0.6462], ["O", 0.6175, 0.8329, 0.7942], ["O", 0.6174, 0.986, 0.8526], ["O", 0.5033, 0.0013, 0.6439], ["O", 0.1623, 0.8197, 0.9644], ["O", 0.7378, 0.3281, 0.8661], ["Hf", 0.5571, 0.6291, 0.8076], ["O", 0.1584, 0.0893, 0.8552], ["O", 0.6945, 0.6429, 0.7704], ["O", 0.5194, 0.313, 0.9079], ["O", 0.5086, 0.0078, 0.9645], ["O", 0.1248, 0.3947, 0.7958], ["Hf", 0.5337, 0.5119, 0.7419], ["O", 0.9035, 0.9029, 0.6994], ["Hf", 0.1965, 0.7098, 0.9335], ["Hf", 0.1833, 0.6018, 0.8113], ["O", 0.8162, 0.6645, 0.6475], ["O", 0.9637, 0.5283, 0.7974], ["O", 0.3825, 0.6465, 0.8234], ["O", 0.4262, 0.4298, 0.7856], ["O", 0.8443, 0.1638, 0.9634], ["Hf", 0.3692, 0.527, 0.6771], ["O", 0.7296, 0.9112, 0.7444], ["O", 0.1715, 0.2383, 0.9146], ["O", 0.5114, 0.7576, 0.8971], ["O", 0.8469, 0.3063, 0.6949], ["O", 0.052, 0.2098, 0.6958], ["Hf", 0.016, 0.3501, 0.6705], ["O", 0.9952, 0.9979, 0.9637], ["O", 0.2172, 0.5503, 0.9096], ["O", 0.4869, 0.4914, 0.9618], ["O", 0.1816, 0.3346, 0.646], ["O", 0.323, 0.6627, 0.6462], ["O", 0.6721, 0.4937, 0.8178], ["Hf", 0.3165, 0.2531, 0.8812], ["Hf", 0.1608, 0.1259, 0.6715], ["Hf", 0.517, 0.2963, 0.8012], ["O", 0.9366, 0.3103, 0.903], ["Hf", 0.2941, 0.4512, 0.9362], ["O", 0.1517, 0.1336, 0.7985], ["Hf", 0.4164, 0.0865, 0.7308], ["Hf", 0.6694, 0.5129, 0.9351], ["O", 0.9748, 0.8181, 0.7764], ["Hf", 0.522, 0.8371, 0.7295], ["Hf", 0.5755, 0.9078, 0.9302]]}, "definitions": "The barrier for holes is the channel's valence edge less the insulator's, and that for electrons is the insulator's conduction edge less the channel's. By our own rule, the glass's valence edge passes over one filled level for every 20 anions, which in oxides usually puts it 0.2 to 0.7 eV under the highest, and with nitrogen can put it further. Its conduction edge passes over up to as many empty levels that are spread over fewer than ten atoms.", "run_times": ["r²SCAN and HSE06 on the channel's crystal in our DFT code (8 atoms): 8 s on 16 vCPUs (Intel Xeon).", "melt, quench and vibrations of the glass with PET-MAD, 6 runs (106 atoms): 2,158 to 2,263 s each on 4 vCPUs (AMD EPYC).", "r²SCAN relaxation of the glass in our DFT code, 6 runs (106 atoms): 263 to 581 s each on 16 vCPUs (Intel Xeon).", "levels of the glass in our DFT code, once with HSE06 and twice with dielectric-dependent PBE0, 6 runs (106 atoms): 691 to 991 s each on 16 vCPUs (Intel Xeon).", "melt and quench of the insulator on the channel with PET-MAD, 10 runs (286 atoms): 1,383 to 1,623 s each on 16 vCPUs (AMD EPYC).", "r²SCAN relaxation of the stack in our DFT code, 10 runs (382 atoms): 334 to 851 s each on 16 vCPUs (Intel Xeon)."]}